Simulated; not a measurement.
{"formula": "Al2Ge2O7", "space_group": "C2/c", "property": "barrier to an ion's migration", "of": {"ion": "Al", "charge": 3, "mechanism": "vacancy", "path": "the easiest"}, "method": {"name": "r²SCAN in a supercell, on paths from nudged elastic bands in the learned potential PET-OMat", "program": "The DFT code, with UPET 0.3.1 and ASE 3.30 for the paths"}, "notes": ["The barrier is the least energy, above the lowest form of one isolated vacancy, at which the hops that were found join into an endless path. The energy to make the vacancy, its binding to other defects, and zero-point motion are left out.", "The potential's own figures and the size corrections come from structures that the learned potential PET-OMat relaxed and DFT didn't. The potential was trained on PBE, and has no notion of charge.", "Each energy has its own size correction, for the strain between the defect and its periodic copies, which the potential finds in a cell of 264 atoms. By a sum over point charges, the charge's interaction with its copies makes the barrier too high by about 0.9 eV divided by the static permittivity, which wasn't calculated.", "Within one search, any second potential only recalculates the energies, with no atom moved, and its figures aren't given here.", "The search follows a limited number of forms and hops, and can miss a lower path.", "Fixed settings of the search for hops, unless a run says otherwise: BFGS relaxes the defect's forms to 0.015 eV/Å or for 150 steps, whichever comes first. Each hop is first relaxed halfway along, in up to 5 of the roomiest ways past the atoms in between. Only hops that may bear on a barrier, and a few more, get a band, by one of those ways. Another way gets one only if its middle lies below that band's top, so a lower way can be missed. A band starts with 5 to 9 images between its ends, and has springs of 1 eV/Å² and the improved tangent. FIRE moves it to 0.3 eV/Å or for 25 steps, and then, with its top image climbing and looser limits for the others, to 0.04 eV/Å or for 80 steps. A band that passes a resting place is split there. A top image that hasn't settled is then moved on its own, by BFGS. A hop is given up if its ends relax to other places, if over 0.12 eV/Å is left on its top image, or if an atom jumps over 2.2 Å between images. In a larger cell BFGS relaxes each form and saddle to 0.01 eV/Å or for 110 steps, with a saddle kept from moving along its band. Any band still running 120 minutes into the search is stopped, and so is any relaxation at 180 minutes.", "Fixed settings of DFT's correction of a hop: it takes up to 10 quasi-Newton steps, which start from the potential's force constants and move no atom over 0.2 Å. They end once the next is predicted to change the energy by under 0.02 eV, or 0.06 after the last that is allowed, and that change is added. A saddle whose first forces reach 0.15 eV/Å (rms) is also tested by a step off it, if any step is left.", "The remaining notes are on the crystal's structure and ground state.", "The gap in r²SCAN is typically 20 to 30% too narrow, by our tests."], "structure": {"cell": {"a": 7.159, "b": 7.742, "c": 9.716, "beta": 110.5}, "sites": [["Al", "8f", 0.1706, 0.0769, 0.4788], ["Ge", "8f", 0.2406, 0.2518, 0.7945], ["O", "4e", 0, 0.6657, 0.25], ["O", "8f", 0.1008, 0.0831, 0.1026], ["O", "8f", 0.2111, 0.2723, 0.3714], ["O", "8f", 0.2135, 0.4314, 0.1016]], "relaxed_in": "r²SCAN", "starting_structure": "a measured one from the Crystallography Open Database"}, "values": {"barrier_eV": 1.77, "path_crosses_the_crystal": "along c", "hops_calculated_in_DFT": [{"between": "two Al sites", "length_Å": 4.26, "direction": "in the ac plane", "saddle_above_the_lowest_form_eV": 1.52}, {"between": "two Al sites", "length_Å": 2.87, "saddle_above_the_lowest_form_eV": 1.77}], "neighbours_of_the_moving_ion": {"at_the_limiting_saddle": "3 O at 1.64 to 1.72 Å", "nearest_other_atom_there": "O at 2.49 Å", "nearest_O_there_had_they_not_moved": "1.30 to 2.06 Å", "nearest_O_when_it_is_on_its_lattice_site": "5 at 1.74 to 1.92 Å"}, "size_correction_in_the_barrier_eV": -0.07, "by_the_learned_potential_alone": {"barrier_eV": 1.61, "energies_along_the_limiting_hop_without_size_correction_eV": [0.0, 0.13, 0.74, 1.06, 1.68, 0.31, 0.0], "limiting_hop_bows_by_Å": 0.6}}, "ground_state": {"method": "r²SCAN", "program": "dft", "energy_above_hull_meV_per_atom": 28, "magnetic_order": "none"}, "notes_on_the_results": {"notes": ["The supercell has 88 atoms and repeats every 9.8 Å, with the crystal's lattice held. The vacancy is made by removing Al³⁺, against a uniform background charge, so no polaron goes with it. A real vacancy may take a lower charge than that. PET-MAD was tried first, but didn't reach the saddle of a hop that might decide the barrier.", "On the potential's vacancy and saddle, r²SCAN found forces of 1.19 eV/Å (rms). Relaxing them in r²SCAN moved atoms by up to 0.43 Å. That took 5 steps for the vacancy and 6 steps for the saddle.", "Of 9 candidate hops, the potential has a finished band for 5. With no correction for the cell's size, it has the limiting hop's top at 1.68 eV. The lowest hops that this calculation left to the potential are one of 2.88 Å, with its top at 2.35 eV; one of 5.71 Å in the ac plane, at 3.15 eV; one of 5.27 Å along ⟨110⟩, at 3.15 eV. Those with no finished band include one of 4.74 Å, whose roughly relaxed middle lies at 2.28 eV.", "Joining hops into one network in all three directions takes 1.94 eV, by a calculation that rests partly on structures which only the potential relaxed."]}, "run_times": {"this_property": ["The learned potential PET-MAD, relaxations and nudged elastic bands for a vacancy's hops, then single points of the smaller cell in PET-OMat (87 atoms, at least 2 paths, minima and saddles relaxed again with 263 atoms): 26 min on 16 vCPUs (AMD EPYC).", "The learned potential PET-OMat, relaxations and nudged elastic bands for a vacancy's hops, then single points of the smaller cell in PET-MAD (87 atoms, at least 5 paths, minima and saddles relaxed again with 263 atoms): 11 min on 16 vCPUs (Intel Xeon).", "The learned potential PET-OMat, finite-difference Hessian to precondition DFT's steps, 3 runs (87 atoms): 76 to 81 s each on 4 vCPUs (AMD EPYC), summing to 3.9 min.", "r²SCAN single point, 21 runs (87 atoms, 1 k-point, charged cell): 17 to 37 s each on 4 vCPUs (AMD EPYC), summing to 7.6 min.", "Together these used 11 vCPU-hours."]}}